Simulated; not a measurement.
{"formula": "YTa2Fe2", "space_group": "I4/mmm", "property": "optical response and colour of a metal", "method": {"name": "r²SCAN", "program": "dft", "known_error": "In our tests on 21 metals, its reflectance near 633 nm missed the measured one by 4 percentage points in the median, but by 19 to 28 in copper, TiN and AuAl₂, and in an earlier test by 38 in VN."}, "notes": ["The spectrum is that of independent particles, without local fields or spin–orbit coupling. The free electrons' damping isn't calculated, but taken as 0.1 eV. The transitions between bands are smeared by 0.1 eV, and their lifetimes, which would smooth peaks and dips, are left out.", "A reflectance is a flat surface's at normal incidence, and the colour is that of its mirror reflection in daylight. They and ε are means over polarisations. The film is free-standing and has that mean ε, and the sunlight is AM1.5G. The sphere is far smaller than the wavelength, and a value for a range is a mean over photon energy.", "These are the figures of the magnetic order that is given, and can change much with that order. The plasma energy and colour can be far off if the moments are false.", "The lowest plasmon is taken as the first energy at which ε₁ rises through zero with an ε₂ under 2, or under 5 if that zero is sharp. The strongest peak of energy loss can lie far higher. Over 8 eV ε₁ often grazes zero, so the plasmon can be many eV wide, and another zero could have counted. Its energy hasn't been tested against measurement.", "The remaining notes are on the crystal's structure and ground state.", "r²SCAN puts the magnetic metals Cr, Fe and Co too low in energy beside many of their compounds, so one that has been made can seem unstable, most of all where that element is among its competing phases.", "r²SCAN can give a metal moments that are too large, or that the real one lacks, and can choose the wrong order."], "values": {"unscreened_plasma_energy_of_free_electrons_eV": 3.53, "least_unscreened_plasma_energy_over_polarisations_eV": 3.02, "polarisation_of_plasmon_and_onset": "across c", "lowest_plasmon_eV": 16.02, "interband_onset_eV": null, "reflectance_percent": {"450 nm": 52, "550 nm": 53, "633 nm": 52, "650 nm": 52}, "permittivity_at_633_nm": {"ε1": 4.4, "ε2": 23}, "interband_ε2": {"0.5 eV": 43, "0.75 eV": 41, "1 eV": 34, "1.25 eV": 29, "1.5 eV": 26, "2 eV": 22, "3 eV": 19, "5 eV": 11}, "colour_CIELAB": {"L*": 78, "a*": -2, "b*": 0, "C*": 2}, "sunlight_absorbed_by_an_opaque_piece_percent": 44, "daylight_through_a_10_nm_film_percent": 20, "width_of_hyperbolic_range_eV": 0.0, "absorption_of_a_small_sphere_in_water_um2_per_um3": {"400 to 700 nm": 11, "700 to 1350 nm": 4.7}, "mean_interband_ε2_from_800_to_2500_nm": 34}, "structure": {"cell": {"a": 4.229, "c": 10.011}, "sites": [["Y", "2a", 0, 0, 0], ["Ta", "4d", 0, 0.5, 0.25], ["Fe", "4e", 0, 0, 0.3878]], "relaxed_in": "r²SCAN", "starting_structure": "a calculated one from the Alexandria database"}, "ground_state": {"method": "r²SCAN", "program": "dft", "energy_above_hull_meV_per_atom": 196, "magnetic_order": "antiferromagnetic"}, "notes_on_the_results": {"notes": ["The free electrons' plasma energy is 3.53 eV (3.8 across c and 3.0 along c). The plasmon is given for light polarised across c, where the crystal conducts best. That polarisation's ε₁ first rises through zero at 0.66 eV, but with an ε₂ of 36 that is too damped to count as a plasmon. The lowest zero that is sharp, or has little loss, is the plasmon at 16.02 eV.", "For light polarised across c, the ε₂ of the transitions between bands is already over 1 at 0.3 eV, the lowest energy that is looked at, so no onset is given. A clear window, in which it stays under 1 just above the plasmon, is looked for only where the plasmon lies under 5 eV.", "At 633 nm, by axis, ε is 8.0 + 17i across c and −2.8 + 34i along c. Depending on the polarisation, it reflects 46% across c and 63% along c, a contrast of 17 points.", "The absorption of a small sphere of it in water has no strong, clear peak between 0.5 and 5 eV, but rises to 48 μm² per μm³ by 5 eV. The sphere's plasmon needs ε₁ near −3.5 and a small ε₂.", "From 1.90 eV to 3.19 eV, ε₁ is negative for one polarisation and positive for another, and that is the widest of several such stretches. But to count as hyperbolic it has to be larger in size than ε₂ in both, and no such range is 0.05 eV wide. Within that stretch it comes nearest at 2.52 eV, where ε is 6.3 + 21i across c and −5.0 + 19i along c."]}, "run_times": {"this_property": ["r²SCAN single point with independent-particle optics (5 atoms, 972 k-points, 486-point k-mesh for the optics, 87 bands, k·p interpolation between the k-points, spin-polarised): 80 s on 4 vCPUs (AMD EPYC)."]}}